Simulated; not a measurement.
{"material": "amorphous La₇₅Hf₂₅ oxide", "nominal_atomic_percent": {"Hf": 9.52, "La": 28.57, "O": 61.9}, "how_its_cells_were_made": "The learned potential PET-MAD-S 1.6 cooled 6 melts of about 98 atoms (starting temperature 4300 to 4500 K) at 94 to 290 K/ps, with its pressure corrected to DFT's, to 45% of their starting temperature, and then to 300 K in a few ps. VASP, in r²SCAN+rVV10 without spin, then relaxed each glass's atoms and volume at 0 K. Springs kept the hot anions from pairing. So fast a quench leaves more disorder than a real glass has, and the composition may really crystallise or unmix.", "cell": "Number 6 of 6. One cell's values scatter about the glass's.", "atoms_in_the_cell": {"Hf": 9, "La": 28, "O": 60}, "structure": {"method": "A learned potential's quench, last relaxed in r²SCAN+rVV10 by our DFT code.", "cubic_cell_side_angstrom": 11.486, "positions_angstrom": {"Hf": [[8.18, 9.23, 4.04], [10.85, 3.42, 5.23], [2.71, 3.23, 0.16], [9.83, 11.3, 10.63], [7.74, 3.33, 10.81], [0.38, 10.04, 4.38], [9.23, 6.38, 9.46], [3.25, 7.19, 11.44], [5.42, 7.91, 3.06]], "La": [[0.38, 1.84, 2.16], [9.01, 0.65, 5.4], [1.86, 5.02, 8.02], [11.19, 5.04, 0.55], [4.27, 2.23, 8.22], [1.73, 0.13, 10.28], [8.47, 1.04, 1.93], [7.07, 0.3, 8.72], [4.96, 0.72, 0.75], [4.22, 9.43, 9.09], [7.06, 8.81, 11.42], [5.48, 5.8, 9.23], [10.73, 6.54, 5.87], [5.43, 11.29, 5.22], [1.7, 0.76, 6.65], [4.71, 5.75, 5.64], [10.57, 9.85, 7.64], [1.95, 6.11, 3.27], [3.18, 2.36, 3.79], [10.6, 8.62, 1.5], [10.86, 2.87, 8.97], [7.11, 8.18, 7.02], [2.83, 10.16, 2.25], [7.77, 3.65, 7.07], [8.57, 5.71, 3.26], [0.63, 7.94, 9.93], [2.62, 8.43, 6.37], [5.29, 4.73, 1.62]], "O": [[8.52, 10.54, 0.57], [11.17, 11.27, 5.89], [3.77, 4.57, 3.87], [9.2, 3.77, 0.71], [2.37, 0.75, 0.97], [5.84, 10.23, 7.46], [3.82, 7.69, 4.27], [9.7, 7.32, 11.1], [11.28, 5.52, 9.69], [8.81, 1.58, 10.1], [4.06, 6.77, 1.78], [1.07, 11.47, 3.17], [6.2, 6.01, 3.43], [6.93, 1.39, 6.48], [3.6, 4.97, 11.17], [8.57, 9.9, 6.07], [11.28, 4.48, 6.96], [1.06, 2.36, 4.9], [6.78, 2.21, 0.79], [10.04, 7.48, 8.02], [1.39, 9.43, 8.29], [1.63, 3.97, 1.85], [5.8, 10.69, 10.43], [7.64, 8.17, 2.36], [3.24, 0.03, 8.46], [11.3, 9.91, 10.98], [8.74, 7.44, 4.87], [4.12, 2.81, 1.59], [6.23, 8.91, 4.69], [2.38, 10.36, 5.17], [1.29, 6.94, 0.58], [11.19, 0.45, 9.08], [9.9, 2.1, 3.69], [10.46, 0.85, 0.79], [3.88, 1.54, 5.88], [5.14, 9.39, 1.75], [4.39, 0.39, 3.14], [10.01, 9.97, 3.46], [0.83, 2.88, 10.98], [6.46, 2.81, 9.15], [8.98, 4.46, 5.18], [4.74, 7.61, 7.42], [1.78, 2.65, 8.2], [7.5, 11.26, 3.75], [9.83, 2.32, 6.81], [5.07, 7.69, 10.63], [3.72, 1.91, 10.49], [0.24, 8.58, 5.82], [7.45, 7.31, 9.29], [8.75, 4.39, 9.2], [1.09, 8.65, 3.01], [10.39, 6.52, 2.22], [4.12, 4.5, 7.64], [6.72, 5.69, 6.96], [2.74, 9.23, 11.21], [6.66, 4.99, 11.22], [2.68, 6.91, 9.43], [8.75, 10.27, 9.21], [2.05, 6.23, 5.98], [11.48, 5.0, 4.19]]}}, "density": {"method": "The volume that VASP's r²SCAN+rVV10 gave after the learned potential's quench.", "known_error": "It was 4% from the measured density (root mean square) in 45 oxide glasses and dense films.", "g_per_cm3": 7.07}, "thermal_conductivity": {"method": "Calculated by the harmonic theory of Allen and Feldman, in r²SCAN+rVV10 without spin, by our plane-wave PAW DFT code. That relaxed the cell's atoms again at its volume, to 0.003 eV/Å, and found its force constants by perturbation theory, at 500 eV and Γ. They were interpolated to 4×4×4 wavevectors, with the long-ranged forces of the Born charges. A mode's diffusivity sums its couplings to the others by the heat flux, and we gave that sum's delta function a Gaussian's standard deviation of 0.87 meV, which is four spacings of the lower half of the modes. The modes have Bose–Einstein statistics, and the structure is frozen at every temperature. Anharmonicity, the long free paths of sound waves, any electrons' heat and a film's interfaces are left out.", "known_error": "It usually reads low, and it failed its check on films. For about 55 bulk oxide glasses at room temperature, it gave a median 0.8 of the measured value, and 0.65 to 1.1 for eight in ten. About a quarter of those were measured as diffusivities, which we multiplied by our own heat capacities. For 19 oxide and nitride films the median was 0.8 too, but that range was 0.5 to 1.6, and it predicted the changes between one laboratory's films no better than assuming none. In–Zn and In–Ga–Zn oxides read 0.45 to 0.75, and no oxide of Hf or Zr could be checked. Other temperatures are nearly unchecked, and the cold values can be much lower still, as Si₃N₄'s was at 100 K.", "at_300_k_w_per_m_k": 0.787, "along_x_y_and_z_at_300_k_w_per_m_k": [0.789, 0.791, 0.783], "by_temperature_w_per_m_k": {"100 K": 0.464, "150 K": 0.601, "200 K": 0.691, "250 K": 0.749, "300 K": 0.787, "400 K": 0.832, "500 K": 0.856, "600 K": 0.869}}, "dielectric_response": {"method": "Perturbation theory in r²SCAN+rVV10 by our DFT code, on a shifted 2×2×2 mesh, with the ions' part from the harmonic modes at Γ. One soft mode can dominate that part in a cell.", "known_error": "These weren't themselves checked against measurements. In 356 oxide cells both constants were a median 2% above those of a method in VASP, whose static constant erred by about 25% against measured oxides. That one was 1.6 to 1.8 times too high for five of nine films with much La or Zr, and only 0.4 to 0.6 of the four highest measured constants, those of Nb₂O₅, SrTa₂O₆, LaLuO₃ and a bismuth borate.", "electronic_dielectric_constant": 4.39, "static_dielectric_constant": 29.3, "mean_born_charges_e": {"Hf": 4.87, "La": 4.15, "O": -2.66}}, "notes_on_the_results": {"remarks": ["1 of the 6 melts showed Bragg peaks at first, and ended amorphous only when cooled again, faster."]}, "run_times": ["r²SCAN+rVV10 relaxation, perturbation theory with a field and Allen–Feldman sums in our DFT code (97 atoms): 674 s on 16 vCPUs (AMD EPYC)."]}